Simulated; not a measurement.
{"formula": "SrCaMg4", "space_group": "F-43m", "property": "electric field gradients and quadrupole couplings", "method": {"name": "r²SCAN", "program": "dft", "known_error": "In our tests on 74 crystals, 83 quadrupole couplings of various elements lay typically 10% from the measured ones, and within 25% four times in five, though small ones can be far off."}, "notes": ["The gradients are for atoms at rest. Vzz is the tensor's principal value of largest size. A coupling is the size of eQVzz/h, for the isotope's tabulated quadrupole moment Q (Stone, IAEA, INDC(NDS)-0833, 2021)."], "caution": "Some of these results are doubtful; see the notes after them.", "structure": {"cell": {"a": 8.95}, "sites": [["Sr", "4a", 0, 0, 0], ["Ca", "4c", 0.25, 0.25, 0.25], ["Mg", "16e", 0.6247, 0.6247, 0.6247]], "relaxed_in": "r²SCAN", "starting_structure": "a calculated one from the Alexandria database"}, "values": {"sites": {"Sr": {"Vzz_1e21_V_per_m2": 0.0}, "Ca": {"Vzz_1e21_V_per_m2": 0.0}, "Mg": {"Vzz_1e21_V_per_m2": -0.09, "asymmetry": 0.0, "Vzz_axis": "along ⟨111⟩", "isotope": "25Mg", "quadrupole_coupling_size_MHz": 0.448, "highest_NQR_line_MHz": 0.134}}}, "ground_state": {"method": "r²SCAN", "program": "dft", "energy_above_hull_meV_per_atom": 7, "magnetic_order": "none"}, "notes_on_the_results": {"notes": ["At Mg, a coarser mesh of k-points changes the gradient by 22%.", "Among the atoms of Mg, Vzz lies along 4 different directions."]}, "run_times": {"this_property": ["r²SCAN single point with electric field gradients, 2 runs (6 atoms): 9 s (1,024 k-points) and 15 s (13×13×13 k-mesh) on 4 vCPUs (AMD EPYC)."]}}